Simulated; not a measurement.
{"formula": "Co2TeO3", "space_group": "C2/c", "property": "lattice thermal conductivity", "of": {"temperature_K": 300}, "method": {"name": "the phonons' Boltzmann equation with three-phonon, four-phonon and isotope scattering but none by spins, and wave-like tunnelling between branches, on forces from r²SCAN+U", "program": "The DFT code, phono3py 4.13 and FourPhonon 1.3, with our own scripts for the force constants", "known_error": "In our test of r²SCAN near 300 K on 44 crystals that are bonded in three dimensions, it lay typically 13% above single crystals' measured values and 50% above polycrystals', and one in ten was off by a factor of 2. None of those was a metal or a magnet, or held hydrogen."}, "notes": ["The crystal is taken as perfectly ordered, and any mixing of its elements on one kind of site, as in a solid solution, would usually lower the conductivity, and greatly if their masses differ widely.", "The conductivity is a mean over directions, for the perfect lattice as it is at 0 K, whether or not that survives to this temperature.", "The force constants were fitted to the forces in 58 randomly displaced supercells, with Born charges found by perturbation theory with PBEsol+U, on the crystal as relaxed in that, with a U of 3.32 eV on Co.", "The forces are those of the antiferromagnetic state that was calculated, at 0 K. Heat that the spins carry is left out, and so is their scattering of phonons. That scattering would lower the lattice's part, above all where the spins are disordered. In our test at 300 K, MnF₂, MnO and MnTe, and NiO and Fe₂O₃ with a U, came out at 0.7 to 1.4 times their measured conductivities, but Cr₂O₃ at 3.4 times.", "The strongest bonds set the cubic forces' share, which says little of a loosely held atom.", "The carriers' medians are weighted by the heat that each mode carries, and that of the free path needn't be the product of the other two. These medians follow whichever modes still carry the heat, so more scattering can raise them.", "The carriers' speed along a direction is only its part that way, and the figures that name no direction are of the mean.", "Branches are counted from the lowest at each wavevector.", "The phonons' mesh has 810 wavevectors, and a listed mode's share of the heat is that of all its equivalent wavevectors together. The modes nearest Γ also stand for the longer waves that the mesh misses, so their shares, and those of the lowest frequencies, depend on the mesh.", "Tunnelling between branches is in the conductivity, and is left out of the shares of the heat and of the medians.", "The heat capacity and the diffusivity too are the vibrations' alone.", "Wavevectors q are in the reciprocal axes of the conventional cell.", "The values leave out spin–orbit coupling.", "The remaining notes are on the crystal's structure and ground state.", "In our tests on oxides, the gap in r²SCAN with a U missed measured ones by 0.5 eV on average, and was about as often too wide as too narrow.", "r²SCAN+U can choose the wrong magnetic order, or give one to a crystal that really has none."], "structure": {"cell": {"a": 10.802, "b": 5.544, "c": 6.579, "beta": 121.24}, "sites": [["Co", "8f", 0.1817, 0.1299, 0.2776], ["Te", "4e", 0, 0.5805, 0.25], ["O", "4e", 0, 0.2216, 0.25], ["O", "8f", 0.2251, 0.4896, 0.3792]], "relaxed_in": "r²SCAN+U (U = 2.3 eV on Co)", "starting_structure": "a calculated one from the Alexandria database"}, "values": {"conductivity_W_per_m_K": 4.6, "conductivity_by_axis_W_per_m_K": {"a": 8.3, "b": 2.9, "c": 5.2}, "principal_conductivities_W_per_m_K": [2.2, 2.9, 8.6], "isotopically_pure_conductivity_W_per_m_K": 4.6, "conductivity_in_100_nm_grains_W_per_m_K": 3.0, "conductivity_by_axis_within_one_100_nm_grain_W_per_m_K": {"a": 5.3, "b": 1.8, "c": 3.4}, "frequency_below_which_heat_is_carried_in_100_nm_grains_cm-1": {"50%": 51, "90%": 161}, "percent_of_heat_by_the_lowest_three_branches_in_100_nm_grains": 70, "lattice_thermal_diffusivity_mm2_per_s": 1.9, "isochoric_heat_capacity_MJ_per_m3_K": 2.43, "heat_carriers": {"median_free_path_nm": 44, "median_speed_km_per_s": 2.5, "median_lifetime_ps": 14, "percent_of_heat_capacity_that_carries_half_the_heat": 0.66}, "heat_carriers_along_the_best_direction": {"median_speed_km_per_s": 2.5, "median_lifetime_ps": 15, "percent_of_heat_capacity_that_carries_half_the_heat": 0.41}, "heat_carriers_along_the_worst_direction": {"median_speed_km_per_s": 1.1, "median_lifetime_ps": 5.0, "percent_of_heat_capacity_that_carries_half_the_heat": 1.7}, "frequency_below_which_heat_is_carried_cm-1": {"50%": 42, "90%": 131}, "percent_of_heat_by_frequency_cm-1": {"0 to 40": 48, "40 to 60": 24, "60 to 80": 9, "80 to 100": 5, "100 to 120": 3, "120 to 140": 3, "140 to 160": 2, "160 to 180": 1, "180 to 200": 1, "over 200": 4}, "percent_of_heat_by_branch": {"1": 17, "2": 36, "3": 27, "4": 3, "5": 2, "6": 1, "7 to 36": 14}, "modes_that_carry_the_most_heat": [{"branch": 3, "at": "q = (0, 1/9, 1/9)", "equivalent_wavevectors": 4, "frequency_cm-1": 32, "speed_km_per_s": 4.6, "lifetime_ps": 36, "percent_of_heat": 3.4}, {"branch": 2, "at": "q = (1/5, 0, −1/9)", "equivalent_wavevectors": 2, "frequency_cm-1": 20, "speed_km_per_s": 3.0, "lifetime_ps": 120, "percent_of_heat": 2.7}, {"branch": 2, "at": "q = (0, 1/9, 0)", "equivalent_wavevectors": 2, "frequency_cm-1": 21, "speed_km_per_s": 3.0, "lifetime_ps": 100, "percent_of_heat": 2.6}, {"branch": 2, "at": "q = (0, 1/9, 1/9)", "equivalent_wavevectors": 4, "frequency_cm-1": 21, "speed_km_per_s": 3.6, "lifetime_ps": 44, "percent_of_heat": 2.6}, {"branch": 3, "at": "q = (1/5, 0, −1/9)", "equivalent_wavevectors": 2, "frequency_cm-1": 42, "speed_km_per_s": 6.1, "lifetime_ps": 23, "percent_of_heat": 2.2}, {"branch": 3, "at": "q = (0, 0, 1/9)", "equivalent_wavevectors": 2, "frequency_cm-1": 23, "speed_km_per_s": 4.5, "lifetime_ps": 40, "percent_of_heat": 2.0}, {"branch": 3, "at": "q = (1/5, 0, 0)", "equivalent_wavevectors": 2, "frequency_cm-1": 39, "speed_km_per_s": 5.8, "lifetime_ps": 23, "percent_of_heat": 1.9}, {"branch": 3, "at": "q = (1/5, 1/9, −1/9)", "equivalent_wavevectors": 4, "frequency_cm-1": 51, "speed_km_per_s": 5.4, "lifetime_ps": 15, "percent_of_heat": 1.9}], "heat_capacity_weighted_anharmonic_linewidth_percent_of_frequency": 2.7, "cubic_forces_at_classical_thermal_displacements_percent_of_harmonic": 19, "four_phonon_percent_of_heat_carrying_phonons_scattering": 8, "tunnelling_percent_of_conductivity": 5}, "ground_state": {"method": "r²SCAN+U", "program": "dft", "energy_above_hull_meV_per_atom": 250, "magnetic_order": "antiferromagnetic"}, "notes_on_the_results": {"notes": ["The direction of the lowest principal value lies 12° from the normal to a and b.", "The conductivity would be 9% higher without four-phonon scattering, and 2% lower in the relaxation-time approximation.", "Our own correction for the longest sound waves, which phono3py's mesh samples poorly, gives 13% of the conductivity.", "The grains' walls are taken to scatter every phonon. The conductivity in grains includes 0.23 W/(m K) of tunnelling, which was calculated again with the walls' scattering added to the modes' widths. The values by axis within one grain include tunnelling.", "Tunnelling isn't calculated again for the mean values without four-phonon scattering and with one isotope of each element, but is held at 0.22 W/(m K).", "By the fitted force constants, the lowest optical mode at Γ is 79 cm⁻¹, moving the atoms mostly along a, with 58% of its kinetic energy on Te, 32% on Co and 10% on O; and the lowest mode of the waves that double the cell, at q = (0, 0, 1/2), is 30 cm⁻¹, with 56% of its kinetic energy on Te, 31% on Co and 13% on O. Under 40 cm⁻¹ the fit can be off by tens of cm⁻¹, and can hide a weak instability. A mode can be low because its atoms are heavy, so these shares needn't show which atom is held most loosely.", "A separate calculation of its harmonic spectrum, by frozen waves, found no imaginary mode at its own wavevectors."]}, "run_times": {"this_property": ["Drawing of randomly displaced supercells: 3 s on 4 vCPUs (Intel Xeon).", "r²SCAN+U single point, 62 runs (spin-polarised): from 57 s (72 atoms, 2×2×2 k-mesh) to 5.6 min (120 atoms, 12 k-points) on 16 vCPUs (AMD EPYC), summing to 2.2 h.", "PBEsol+U single point, 4 runs (24 atoms, spin-polarised): from 7 s (18 k-points, light settings) to 16 s (24 k-points) on 4 vCPUs (AMD EPYC), summing to 44 s.", "PBEsol+U single point, 2 runs (24 atoms, spin-polarised): 18 s (120 k-points) and 21 s (128 k-points) on 16 vCPUs (AMD EPYC).", "PBEsol+U search for the lowest filling of the orbitals, 2 runs (24 atoms, 8 k-points, spin-polarised, light settings): 14 to 41 s each on 4 vCPUs (AMD EPYC).", "PBEsol+U relaxation (24 atoms, 60 k-points, spin-polarised, 10 steps): 29 s on 16 vCPUs (AMD EPYC).", "PBEsol+U single point with band energies, 3 runs (24 atoms, 120 k-points, spin-polarised): from 23 s (bands at 43 k-points) to 56 s (bands at 146 k-points) on 16 vCPUs (AMD EPYC), summing to 1.8 min.", "PBEsol+U DFPT permittivity and Born charges with their ground state (24 atoms, 72 k-points, further k-points of its own for the field's response, spin-polarised): 4.9 min on 16 vCPUs (AMD EPYC).", "phono3py and FourPhonon, phonon Boltzmann transport with three-phonon scattering and randomly sampled four-phonon processes, after a fit of force constants to given forces (12 atoms, 810 three-phonon q-points): 7.0 min on 16 vCPUs (AMD EPYC).", "Together these used 39 vCPU-hours."]}}